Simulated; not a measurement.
{"formula": "SrGeO3", "space_group": "C2/c", "property": "band gap under pressure", "method": {"name": "r²SCAN, from cells of slightly less and more volume with the shape and atoms relaxed, at 0 K", "program": "dft", "known_error": "In our tests of r²SCAN on nine mostly stiff crystals without moments, the gap's dE/d ln V was on average 1.0 eV from the measured one and its dE/dP 7 meV per GPa, though a soft crystal's error per GPa can be many times that."}, "notes": ["The remaining notes are on the crystal's structure and ground state.", "A crystal with this formula and space group has been made, but this one began from another, predicted structure, and needn't have the same arrangement of atoms.", "The gap in r²SCAN is typically 20 to 30% too narrow, by our tests."], "caution": "The crystal's structure or ground state is in some doubt; see the notes after the results.", "values": {"gap_slope_with_pressure_meV_per_GPa": 42.4, "gap_slope_with_log_volume_eV": -3.5, "least_direct_gap_slope_with_log_volume_eV": -3.44, "hydrostatic_bulk_modulus_GPa": 82.5}, "measured": ["Measured on SrGeO3 (Pm-3m): bulk modulus 203 GPa (powder, synchrotron X-ray diffraction at 22-55 GPa).", "Measured on SrGeO3 (Pm-3m): bulk modulus 194 GPa (powder X-ray diffraction in a diamond anvil cell)."], "structure": {"cell": {"a": 10.736, "b": 10.325, "c": 5.53, "beta": 100.53}, "sites": [["Sr", "4e", 0, 0.1006, 0.25], ["Sr", "4e", 0, 0.6793, 0.25], ["Ge", "8f", 0.2153, 0.4084, 0.2611], ["O", "8f", 0.122, 0.1009, 0.6764], ["O", "8f", 0.1314, 0.2732, 0.1574], ["O", "8f", 0.1552, 0.4699, 0.5265]], "relaxed_in": "r²SCAN", "starting_structure": "a calculated one from the Alexandria database"}, "ground_state": {"method": "r²SCAN", "program": "dft", "energy_above_hull_meV_per_atom": 49, "band_gap_eV": 3.76, "magnetic_order": "none"}, "notes_on_the_results": {"notes": ["With 2% less and more volume (steps of 0.02 in ln V), and the shape and atoms relaxed, the pressure changes by +1.74 and −1.56 GPa, which is a bulk modulus of 82.5 GPa. Each 1% of volume changes a by 0.28%, b by 0.38% and c by 0.39%, and the angles too.", "The r²SCAN gap changes by +72 meV when squeezed and by −68 meV when stretched, so dE/d ln V is −3.50 eV and dE/dP is 42.4 meV per GPa.", "The least direct gap changes by +69 meV when squeezed and by −68 meV when stretched, so its dE/d ln V is −3.44 eV and its dE/dP is 41.7 meV per GPa.", "The remaining notes are on the crystal's structure and ground state.", "The crystal lies 49 meV per atom above another structure of this formula, a measured one (COD 1530475) in space group P-1."]}, "run_times": {"this_property": ["r²SCAN relaxation in a fixed cell, 7 runs (20 atoms, 144 k-points): from 19 s (3 steps) to 32 s (4 steps) on 16 vCPUs, summing to 2.9 min.", "r²SCAN single point with band energies, 3 runs (20 atoms, 30 k-points, bands at 60 k-points): 10 s each on 16 vCPUs, summing to 30 s.", "Together these used 54 vCPU-minutes."]}}